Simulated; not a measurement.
{"material": "RuAl(110) on ZrSi(210) (FeB structure)", "family": "metal films on ceramics with which they would react", "design": {"metal": "RuAl(110)", "substrate": "ZrSi(210)"}, "interface": "RuAl(110) on ZrSi(210) (FeB structure)", "metal_structure": "caesium chloride", "model": "A clean film on a clean face, at 0 K. It is strained to a common cell with at least six of its atoms to a layer, and never to a smaller one or a multiple of that, even where the two lattices match, so it usually meets the face at many different sites. The work of adhesion is the work to part them, or twice the metal's surface energy if that is less. The contact angle follows from it by the Young–Dupré equation.", "method": "r²SCAN+rVV10 with PAW at 450 eV, in the DFT code. The learned potential PET-MAD searched for the face's reconstruction and the film's placing, and DFT relaxed the lowest that it found, with the ceramic's lower half held and the film's outer layers rigid. There is no dipole correction. Each material's crystal and surface energy, and an insulator's band edges, were calculated once beforehand, and aren't among this design's timed runs.", "check_against_measurements": {"summary": "This method failed its check. On 45 pairs that would react, changes in the work of adhesion were 1.3 J/m² from those of liquid drops, mostly read at second hand, where 0.45 was allowed and predicting none gives 0.94. Under half of the large changes had the right sign. The drops' works were divided by 0.78, for temperature. A real drop lies on the products of its reaction, while this film lies on the unreacted crystal. The angle was not scored, and the height and any barrier are unchecked.", "properties": {}}, "warnings": ["The film is perfectly ordered, and none of its elements is let gather at a face. Its contact angle is only formal."], "work_of_adhesion_J_per_m2": 3.62, "work_to_part_J_per_m2": 3.62, "work_to_part_before_sides_relax_J_per_m2": 4.2, "work_to_part_by_PET_MAD_J_per_m2": 3.3, "given_back_as_sides_relax_J_per_m2": {"film": 0.43, "ceramic": 0.14}, "contact_angle_degrees": 70, "metal_surface_energy_J_per_m2": 2.7, "ceramic_surface_energy_mean_of_both_faces_J_per_m2": 1.79, "first_layer_above_highest_ceramic_atom_angstrom": 1.92, "first_layer_to_nearest_ceramic_atom": {"Al–Si": {"least_angstrom": 2.48, "mean_angstrom": 2.93, "film_atoms": 9, "film_atoms_near_the_least": 4, "near_means_within_angstrom": 0.35}, "Al–Zr": {"least_angstrom": 2.66, "mean_angstrom": 3.04, "film_atoms": 9, "film_atoms_near_the_least": 2, "near_means_within_angstrom": 0.35}, "Ru–Si": {"least_angstrom": 2.29, "mean_angstrom": 2.48, "film_atoms": 9, "film_atoms_near_the_least": 8, "near_means_within_angstrom": 0.35}, "Ru–Zr": {"least_angstrom": 2.58, "mean_angstrom": 2.85, "film_atoms": 9, "film_atoms_near_the_least": 6, "near_means_within_angstrom": 0.35}}, "in_the_top_angstrom_of_a_cell_of_the_bare_face": "4 Si and 4 Zr", "area_angstrom2": 109.4, "film_principal_strains": [0.029, -0.0578], "angle_as_laid_between_film_shortest_in_plane_bond_and_face_shortest_repeat_degrees": 0.0, "k_mesh": [5, 2, 1], "crystals": ["ZrSi is indexed in Pnma, with a = 6.993 Å, b = 3.785 Å, c = 5.306 Å, as DFT relaxed it. It started from the Materials Project's entry mp-893, which PET-MAD relaxed first.", "RuAl is indexed in Pm-3m, with a = 2.977 Å, as DFT relaxed it. It started from the Crystallography Open Database's entry 1527371, which PET-MAD relaxed first."], "structure_relaxed_by_PET_MAD": {"cell_angstrom": [[0.0, 5.306, 0.0], [-20.613, 0.0, 0.0], [0.0, 0.0, 28.074]], "elements": ["Si", "Si", "Si", "Si", "Zr", "Zr", "Zr", "Zr", "Zr", "Zr", "Zr", "Zr", "Si", "Si", "Si", "Si", "Si", "Si", "Si", "Si", "Zr", "Zr", "Zr", "Zr", "Zr", "Zr", "Zr", "Zr", "Si", "Si", "Si", "Si", "Si", "Si", "Si", "Si", "Zr", "Zr", "Zr", "Zr", "Zr", "Zr", "Zr", "Zr", "Si", "Si", "Si", "Si", "Si", "Si", "Si", "Si", "Zr", "Zr", "Zr", "Zr", "Zr", "Zr", "Zr", "Zr", "Si", "Si", "Si", "Si", "Al", "Al", "Al", "Al", "Al", "Al", "Al", "Al", "Al", "Ru", "Ru", "Ru", "Ru", "Ru", "Ru", "Ru", "Ru", "Ru", "Al", "Al", "Al", "Al", "Al", "Al", "Al", "Al", "Al", "Ru", "Ru", "Ru", "Ru", "Ru", "Ru", "Ru", "Ru", "Ru", "Al", "Al", "Al", "Al", "Al", "Al", "Al", "Al", "Al", "Ru", "Ru", "Ru", "Ru", "Ru", "Ru", "Ru", "Ru", "Ru", "Al", "Al", "Al", "Al", "Al", "Al", "Al", "Al", "Al", "Ru", "Ru", "Ru", "Ru", "Ru", "Ru", "Ru", "Ru", "Ru"], "positions_angstrom": [[-3.272, 1.898, 5.5], [-13.578, 1.898, 5.5], [-8.425, 0.754, 5.5], [-18.731, 0.754, 5.5], [-0.593, 2.005, 5.85], [-10.899, 2.005, 5.85], [-5.746, 0.648, 5.85], [-16.052, 0.648, 5.85], [-2.663, 4.64, 6.326], [-12.97, 4.64, 6.326], [-7.816, 3.319, 6.326], [-18.122, 3.319, 6.326], [-5.083, 3.349, 6.205], [-15.389, 3.349, 6.205], [-10.236, 4.609, 6.206], [-20.542, 4.609, 6.206], [-6.059, 1.963, 8.141], [-16.365, 1.963, 8.141], [-0.906, 0.69, 8.142], [-11.212, 0.69, 8.142], [-3.336, 1.999, 8.307], [-13.642, 1.999, 8.307], [-8.488, 0.654, 8.307], [-18.795, 0.654, 8.307], [-5.422, 4.644, 8.825], [-15.728, 4.644, 8.825], [-0.268, 3.316, 8.825], [-10.575, 3.316, 8.825], [-7.848, 3.38, 8.988], [-18.154, 3.38, 8.988], [-2.694, 4.579, 8.988], [-13.001, 4.579, 8.988], [-8.779, 1.946, 10.72], [-19.08, 1.891, 10.699], [-3.606, 0.72, 10.722], [-13.937, 0.757, 10.707], [-6.036, 2.005, 10.858], [-16.376, 1.987, 10.9], [-0.887, 0.606, 10.84], [-11.22, 0.694, 10.933], [-8.106, 4.668, 11.415], [-18.422, 4.62, 11.46], [-2.942, 3.291, 11.444], [-13.268, 3.358, 11.468], [-0.232, 3.289, 11.511], [-10.537, 3.361, 11.59], [-5.364, 4.599, 11.535], [-15.704, 4.645, 11.538], [-6.258, 0.723, 13.272], [-16.702, 0.682, 13.586], [-1.185, 1.898, 13.277], [-11.492, 2.031, 13.642], [-8.7, 2.071, 13.489], [-19.13, 1.868, 13.43], [-3.567, 0.588, 13.524], [-13.971, 0.809, 13.429], [-0.55, 4.592, 13.851], [-10.767, 4.732, 13.866], [-5.626, 3.294, 13.834], [-16.084, 3.285, 13.836], [-2.937, 3.232, 14.261], [-13.392, 3.683, 14.185], [-8.01, 4.715, 14.125], [-18.567, 4.414, 14.211], [-3.86, 4.692, 16.287], [-1.459, 6.418, 16.193], [-6.039, 8.13, 16.454], [-10.559, 4.558, 16.494], [-8.347, 6.312, 16.321], [-12.79, 7.988, 16.37], [-17.368, 4.672, 16.343], [-15.164, 6.421, 16.235], [-19.809, 8.211, 16.245], [-3.767, 7.309, 16.111], [-1.543, 3.797, 16.174], [-6.103, 5.61, 15.652], [-10.548, 7.234, 15.908], [-8.299, 3.638, 16.119], [-12.839, 5.391, 15.968], [-17.477, 7.374, 15.901], [-15.014, 3.747, 16.134], [-19.716, 5.557, 16.052], [-4.879, 6.387, 18.319], [-2.596, 8.145, 18.333], [-7.16, 4.604, 18.292], [-11.73, 6.35, 18.285], [-9.459, 8.105, 18.321], [-14.003, 4.63, 18.336], [-18.604, 6.417, 18.281], [-16.322, 8.163, 18.277], [-20.89, 4.657, 18.308], [-2.59, 5.514, 18.328], [-20.91, 7.291, 18.309], [-4.874, 3.759, 18.38], [-9.438, 5.481, 18.401], [-7.171, 7.233, 18.376], [-11.744, 3.686, 18.393], [-16.299, 5.522, 18.326], [-14.027, 7.246, 18.344], [-18.608, 3.741, 18.316], [-3.724, 4.61, 20.469], [-1.434, 6.379, 20.469], [-6.014, 8.148, 20.469], [-10.595, 4.61, 20.469], [-8.304, 6.379, 20.469], [-12.885, 8.148, 20.469], [-17.466, 4.61, 20.469], [-15.175, 6.379, 20.469], [-19.756, 8.148, 20.469], [-3.724, 7.263, 20.469], [-1.433, 3.726, 20.469], [-6.014, 5.494, 20.469], [-10.595, 7.263, 20.469], [-8.304, 3.726, 20.469], [-12.885, 5.494, 20.469], [-17.466, 7.263, 20.469], [-15.175, 3.726, 20.469], [-19.756, 5.494, 20.469], [-4.869, 6.379, 22.574], [-2.579, 8.148, 22.574], [-7.159, 4.61, 22.574], [-11.74, 6.379, 22.574], [-9.45, 8.148, 22.574], [-14.03, 4.61, 22.574], [-18.611, 6.379, 22.574], [-16.32, 8.148, 22.574], [-20.901, 4.61, 22.574], [-2.579, 5.494, 22.574], [-20.901, 7.263, 22.574], [-4.869, 3.726, 22.574], [-9.449, 5.494, 22.574], [-7.159, 7.263, 22.574], [-11.74, 3.726, 22.574], [-16.32, 5.494, 22.574], [-14.03, 7.263, 22.574], [-18.611, 3.726, 22.574]]}, "structure_relaxed_by_DFT": {"cell_angstrom": [[0.0, 5.306, 0.0], [-20.613, 0.0, 0.0], [0.0, 0.0, 28.074]], "elements": ["Si", "Si", "Si", "Si", "Zr", "Zr", "Zr", "Zr", "Zr", "Zr", "Zr", "Zr", "Si", "Si", "Si", "Si", "Si", "Si", "Si", "Si", "Zr", "Zr", "Zr", "Zr", "Zr", "Zr", "Zr", "Zr", "Si", "Si", "Si", "Si", "Si", "Si", "Si", "Si", "Zr", "Zr", "Zr", "Zr", "Zr", "Zr", "Zr", "Zr", "Si", "Si", "Si", "Si", "Si", "Si", "Si", "Si", "Zr", "Zr", "Zr", "Zr", "Zr", "Zr", "Zr", "Zr", "Si", "Si", "Si", "Si", "Al", "Al", "Al", "Al", "Al", "Al", "Al", "Al", "Al", "Ru", "Ru", "Ru", "Ru", "Ru", "Ru", "Ru", "Ru", "Ru", "Al", "Al", "Al", "Al", "Al", "Al", "Al", "Al", "Al", "Ru", "Ru", "Ru", "Ru", "Ru", "Ru", "Ru", "Ru", "Ru", "Al", "Al", "Al", "Al", "Al", "Al", "Al", "Al", "Al", "Ru", "Ru", "Ru", "Ru", "Ru", "Ru", "Ru", "Ru", "Ru", "Al", "Al", "Al", "Al", "Al", "Al", "Al", "Al", "Al", "Ru", "Ru", "Ru", "Ru", "Ru", "Ru", "Ru", "Ru", "Ru"], "positions_angstrom": [[-3.272, 1.898, 5.5], [-13.578, 1.898, 5.5], [-8.425, 0.754, 5.5], [-18.731, 0.754, 5.5], [-0.593, 2.005, 5.85], [-10.899, 2.005, 5.85], [-5.746, 0.648, 5.85], [-16.052, 0.648, 5.85], [-2.663, 4.64, 6.326], [-12.97, 4.64, 6.326], [-7.816, 3.319, 6.326], [-18.122, 3.319, 6.326], [-5.083, 3.349, 6.205], [-15.389, 3.349, 6.205], [-10.236, 4.609, 6.206], [-20.542, 4.609, 6.206], [-6.059, 1.963, 8.141], [-16.365, 1.963, 8.141], [-0.906, 0.69, 8.142], [-11.212, 0.69, 8.142], [-3.336, 1.999, 8.307], [-13.642, 1.999, 8.307], [-8.488, 0.654, 8.307], [-18.795, 0.654, 8.307], [-5.422, 4.644, 8.825], [-15.728, 4.644, 8.825], [-0.268, 3.316, 8.825], [-10.575, 3.316, 8.825], [-7.848, 3.38, 8.988], [-18.154, 3.38, 8.988], [-2.694, 4.579, 8.988], [-13.001, 4.579, 8.988], [-8.81, 1.946, 10.724], [-19.116, 1.9, 10.695], [-3.628, 0.727, 10.717], [-13.977, 0.765, 10.71], [-6.065, 2.008, 10.873], [-16.415, 1.997, 10.894], [-0.923, 0.628, 10.852], [-11.26, 0.71, 10.952], [-8.147, 4.665, 11.408], [-18.488, 4.635, 11.416], [-2.99, 3.294, 11.413], [-13.323, 3.366, 11.453], [-0.28, 3.302, 11.51], [-10.59, 3.379, 11.564], [-5.407, 4.6, 11.518], [-15.763, 4.64, 11.539], [-6.33, 0.738, 13.247], [-16.77, 0.69, 13.497], [-1.248, 1.914, 13.271], [-11.578, 2.013, 13.648], [-8.76, 2.092, 13.486], [-19.194, 1.871, 13.415], [-3.643, 0.613, 13.504], [-14.059, 0.776, 13.408], [-0.607, 4.611, 13.847], [-10.842, 4.72, 13.838], [-5.696, 3.316, 13.821], [-16.124, 3.277, 13.832], [-3.008, 3.27, 14.226], [-13.41, 3.664, 14.159], [-8.076, 4.737, 14.121], [-18.594, 4.435, 14.169], [-3.908, 4.696, 16.254], [-1.471, 6.409, 16.156], [-6.039, 8.167, 16.461], [-10.57, 4.545, 16.48], [-8.377, 6.288, 16.316], [-12.797, 7.944, 16.346], [-17.386, 4.631, 16.322], [-15.182, 6.392, 16.227], [-19.832, 8.196, 16.212], [-3.792, 7.298, 16.074], [-1.584, 3.785, 16.152], [-6.146, 5.658, 15.621], [-10.558, 7.206, 15.876], [-8.316, 3.595, 16.086], [-12.838, 5.381, 15.933], [-17.489, 7.342, 15.923], [-15.006, 3.734, 16.108], [-19.727, 5.537, 16.029], [-4.897, 6.385, 18.298], [-2.608, 8.129, 18.308], [-7.17, 4.597, 18.272], [-11.743, 6.324, 18.266], [-9.477, 8.094, 18.3], [-14.018, 4.614, 18.315], [-18.618, 6.394, 18.259], [-16.331, 8.143, 18.249], [-20.906, 4.643, 18.272], [-2.608, 5.515, 18.288], [-20.925, 7.272, 18.277], [-4.874, 3.75, 18.367], [-9.448, 5.464, 18.371], [-7.189, 7.23, 18.345], [-11.767, 3.66, 18.355], [-16.315, 5.501, 18.303], [-14.043, 7.22, 18.317], [-18.624, 3.715, 18.289], [-3.735, 4.598, 20.427], [-1.445, 6.367, 20.427], [-6.025, 8.136, 20.427], [-10.606, 4.598, 20.427], [-8.316, 6.367, 20.427], [-12.896, 8.136, 20.427], [-17.477, 4.598, 20.427], [-15.186, 6.367, 20.427], [-19.767, 8.136, 20.427], [-3.735, 7.251, 20.427], [-1.445, 3.714, 20.427], [-6.025, 5.482, 20.427], [-10.606, 7.251, 20.427], [-8.316, 3.714, 20.427], [-12.896, 5.482, 20.427], [-17.477, 7.251, 20.427], [-15.186, 3.714, 20.427], [-19.767, 5.482, 20.427], [-4.88, 6.367, 22.532], [-2.59, 8.136, 22.532], [-7.17, 4.598, 22.532], [-11.751, 6.367, 22.532], [-9.461, 8.136, 22.532], [-14.041, 4.598, 22.532], [-18.622, 6.367, 22.532], [-16.332, 8.136, 22.532], [-20.912, 4.598, 22.532], [-2.59, 5.482, 22.532], [-20.912, 7.251, 22.532], [-4.88, 3.714, 22.532], [-9.461, 5.482, 22.532], [-7.17, 7.251, 22.532], [-11.751, 3.714, 22.532], [-16.332, 5.482, 22.532], [-14.041, 7.251, 22.532], [-18.622, 3.714, 22.532]]}, "notes_on_the_results": {"warnings": ["By PET-MAD's energies of known phases, these two would react, by 0.08 eV an atom. This is their contact before any new phase has grown."]}, "run_times": ["search of a film's placings with PET-MAD (136 atoms): 88 s on 16 vCPUs (Intel Xeon).", "r²SCAN+rVV10 relaxation of a slab, 5 runs (64 to 136 atoms): 97 to 727 s each on 16 vCPUs (Intel Xeon)."]}